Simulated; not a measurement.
{"formula": "ScNi2Zn10", "space_group": "Cmcm", "property": "relaxed structure and formation energy", "method": {"name": "r²SCAN", "program": "dft", "known_error": "On alloys and other crystals with few anions or none in our tests, it missed measured formation enthalpies by 0.05 eV per atom and volumes by 1.5% on average. Its competing phases and elements may have used any of our builds. Put on one zero, their energies agreed within 0.13 meV per atom in nine of ten, but about one magnetic run in fifty ended in another state."}, "notes": ["A learned potential took the relaxation's first steps, and DFT finished it. No distortion of lower symmetry was looked for, except any that an order of spins or orbitals brings, so the crystal may be unstable against one.", "The hull is built from a list of measured and predicted phases of these elements, in the same method. Most of those were relaxed by a learned potential and then loosely by DFT, which in a few left the potential's cell as it was.", "In our tests the cohesive energies of 22 transition metals missed by 0.4 eV per atom on average, and a compound carries its elements' errors in proportion.", "The states at the Fermi level are averaged over about 0.1 eV.", "A label such as Zn1 counts that element's sites, in the structure's order.", "The formation energy is relative to hcp Sc (ferromagnetic in r²SCAN, unlike the real metal; the moments lower that metal by about 40 meV per Sc atom), ferromagnetic fcc Ni and hcp Zn.", "Our list of phases has no other structure of this formula, so none was compared."], "structure": {"cell": {"a": 8.542, "b": 10.019, "c": 8.489}, "sites": [["Sc", "4c", 0, 0.1314, 0.25], ["Ni", "8d", 0.25, 0.25, 0], ["Zn", "8e", 0.227, 0, 0], ["Zn", "8f", 0, 0.1464, 0.5972], ["Zn", "8f", 0, 0.3734, 0.0436], ["Zn", "8g", 0.1552, 0.6299, 0.25], ["Zn", "8g", 0.2284, 0.3694, 0.25]], "relaxed_in": "r²SCAN", "before_relaxation": {"source": "a calculated one from the Alexandria database", "space_group": "Cmcm", "cell": {"a": 8.697, "b": 10.176, "c": 8.59}, "sites": [["Sc", "4c", 0, 0.1311, 0.25], ["Ni", "8d", 0.25, 0.25, 0], ["Zn", "8e", 0.2265, 0, 0], ["Zn", "8f", 0, 0.1457, 0.5967], ["Zn", "8f", 0, 0.3731, 0.0441], ["Zn", "8g", 0.1563, 0.6285, 0.25], ["Zn", "8g", 0.2276, 0.3686, 0.25]]}}, "values": {"formation_energy_eV_per_atom": -0.25, "energy_above_hull_meV_per_atom": 0, "cohesive_energy_eV_per_atom": 2.41, "band_gap_eV": 0.0, "states_at_fermi_level_per_eV_per_atom": 0.4, "unenhanced_sommerfeld_coefficient_mJ_per_K2_per_mol_of_atoms": 0.94, "density_g_per_cm3": 7.46, "volume_Å3_per_atom": 13.97, "magnetic_order": "none", "dimensions_of_bonding": 3, "is_polar": false, "nearest_neighbours_Å": {"Ni–Zn": 2.44, "Sc–Zn": 2.94}, "neighbours": {"Sc": "14 Zn at 2.94 to 3.16 Å and 4 Ni at 3.24 Å", "Ni": "10 Zn at 2.44 to 2.57 Å and 2 Sc at 3.24 Å [icosahedron]", "Zn1": "2 Ni at 2.51 Å, 8 Zn (2 at 2.52, 2 at 2.57 and 4 at 2.68 Å) and 2 Sc at 3.16 Å [distorted icosahedron]", "Zn2": "2 Ni at 2.51 Å, 8 Zn at 2.57 to 2.91 Å and 2 Sc at 2.95 and 3.07 Å", "Zn3 and Zn5": "2 Ni at 2.44 to 2.50 Å, 8 Zn at 2.52 to 2.82 Å and 1 Sc at 2.99 to 3.08 Å", "Zn4": "2 Ni at 2.57 Å, 9 Zn at 2.60 to 2.91 Å and 1 Sc at 2.94 Å"}, "lowest_mixture_of_other_formulas": [{"formula": "Ni16Zn53", "space_group": "Cmce", "share_of_atoms": 0.511, "formation_energy_eV_per_atom": -0.201, "structure_is_from": "the Materials Project"}, {"formula": "Sc3Zn17", "space_group": "Im-3", "share_of_atoms": 0.277, "formation_energy_eV_per_atom": -0.263, "structure_is_from": "the Materials Project"}, {"formula": "ScNiZn4", "space_group": "P-62m", "share_of_atoms": 0.212, "formation_energy_eV_per_atom": -0.341, "structure_is_from": "our own calculations"}], "energy_above_that_mixture_meV_per_atom": -2}, "notes_on_the_results": {"notes": ["No lower state came from starting with parallel or opposed spins."]}, "run_times": {"relaxation_and_ground_state": ["The learned potential PET-OMat, first guess at the structure, which DFT may not use (26 atoms): 11 s on 4 vCPUs (AMD EPYC).", "r²SCAN single point, 3 runs (26 atoms): from 32 s (96 k-points, light settings) to 52 s (32 k-points, spin-polarised) on 4 vCPUs (Intel Xeon), summing to 2.0 min.", "r²SCAN single point, 9 runs: from 9 s (26 atoms, 96 k-points, spin-polarised, light settings) to 75 s (52 atoms, 48 k-points, spin-polarised, light settings) on 16 vCPUs, summing to 5.3 min.", "r²SCAN relaxation, 2 runs (26 atoms): 10 s (108 k-points, 5 steps) and 44 s (256 k-points, 4 steps) on 16 vCPUs.", "r²SCAN single point with band energies (26 atoms, 128 k-points, bands at 123 k-points): 46 s on 16 vCPUs (Intel Xeon).", "Together these used 2.0 vCPU-hours."]}}